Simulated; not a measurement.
{"film": "amorphous In–Ga–Zn oxide (In:Ga:Zn = 4:1:1)", "defect": "none", "method": "Plane-wave PAW DFT in VASP 6.6.1, with the potentials In_d, Ga_d_GW, Zn, O and H, at 450 eV, in a periodic amorphous cell of about 72 metal atoms, made self-consistent at the one k-point (¼, ¼, ¼). Each run begins with a rough one in PBEsol, which in a charged cell gives a BRMIX warning, as it starts from neutral atoms. Every run is a single point at a structure that r²SCAN relaxed in our DFT code, in a cell that a learned potential had quenched. The O K edge is the absorption of X-rays by one O's 1s electron, in the dipole approximation, as the mean of three polarisations. The cell is made self-consistent, without spin, with a whole 1s electron or half of one taken from that O and from the cell, in the meta-GGA r²SCAN or LAK. With that density held, the empty levels are found at four special k-points. A line's energy is its level, plus the cost in total energy of the whole hole in the same functional, plus one constant for each method, which puts crystalline ZnO's highest peak at 537.6 eV, the median of seven published spectra, which span 1.1 eV. Lines are Gaussians, 1 eV wide at half height, and there are no vibrations or excitations of a second electron. Everything is for 528 to 548 eV. The edge is where the cross-section first reaches 0.25 Mb, the mean energy is weighted by it, and a peak is a maximum that stands out by 3% of the highest. An initial-state shift is the depth of r²SCAN's 1s level with no hole, less the mean in the perfect cell. The O were drawn at random. In, Ga and Zn count as bonded to O within 2.65, 2.35 and 2.5 Å, and to H within 2.45, 2.2 and 2.25, and H to O within 1.3.", "film's_making": "The film is modelled by 7 cubic, periodic and stoichiometric cells of 174 atoms, with no surface and no hydrogen of their own. A learned potential cooled each from a melt, at 10 K/ps from 1,900 to 700 K, at no pressure. 1 more of this film's cells was dropped for beginning to crystallise. r²SCAN relaxed the cells to zero pressure, though a cube keeps a shear stress of about 1 GPa, and aged them: it put a vacancy (neutral, and +2) or a proton at each O, or a hydride beside each metal atom, relaxed, undid that and relaxed again, and kept any form that was over 0.04 eV lower with no O–O or metal–metal bond. A wider search can still find lower ones. A sputtered or ALD film isn't made so, and its structure may differ.", "known_errors": "At three sites in r²SCAN with a whole hole, a 3×3×3 mesh in place of the four k-points changed the cross-section by 1% on average, and moved the edge and peaks by at most 0.1 eV, though a faint peak can come or go. No larger cell was tried, and no second code has repeated a spectrum.", "lab_check": "Six measured peaks of crystalline β-Ga₂O₃, In₂O₃ and Mg(OH)₂ were compared with our nearest ones. On the scale that we had fixed beforehand, from the highest peaks of ZnO and MgO, r²SCAN's with a whole hole were 1.0 eV off on average, or 30% of the peaks' spacing, which misses our bar of 15%. That matched different peaks of MgO, so after seeing the spectra we set the scale here on ZnO alone. On it the miss is 0.5 eV (15%) with a whole hole in either functional, which is no fresh test. Half a hole does as well on the oxides, but gives no separate first peak in the hydroxide. The heights weren't checked, and we found no measured spectrum of a film like these or of a defect.", "series": "O K edges: perfect cells of amorphous In–Ga–Zn oxide (In:Ga:Zn = 4:1:1)", "cell": {"name": "cell 2", "atoms": "In48 Ga12 Zn12 O102", "side_Å": 13.23, "film's_density_g/cm³": 6.37}, "atoms": [{"O": "atom 138", "neighbours_(and_how_many_O_each_metal_has)": "Ga at 1.81 Å (4 O), Ga at 1.87 Å (4 O), Zn at 1.95 Å (4 O)", "initial-state_shift_in_r²SCAN_eV": 0.33, "cross-section_in_Mb_at_every_0.5_eV_from_528_eV": {"r²SCAN, whole hole": "0.00 0.00 0.00 0.00 0.00 0.00 0.01 0.04 0.10 0.19 0.32 0.48 0.65 0.81 0.99 1.08 1.27 1.41 1.23 0.96 0.77 0.67 0.64 0.61 0.53 0.51 0.52 0.47 0.38 0.33 0.29 0.26 0.26 0.28 0.30 0.31 0.31 0.31 0.36 0.43 0.46"}, "peaks_in_eV_(and_Mb)": {"r²SCAN, whole hole": "536.5 (1.41)", "r²SCAN, half a hole": "536.7 (1.47)", "LAK, whole hole": "536.4 (1.38)"}, "edge_eV": {"r²SCAN, whole hole": 532.75, "r²SCAN, half a hole": 533.05, "LAK, whole hole": 532.65}, "mean_energy_eV": {"r²SCAN, whole hole": 538.71, "r²SCAN, half a hole": 539.19, "LAK, whole hole": 538.65}}, {"O": "atom 88", "neighbours_(and_how_many_O_each_metal_has)": "Ga at 1.84 Å (5 O), In at 2.06 Å (6 O), In at 2.17 Å (6 O)", "initial-state_shift_in_r²SCAN_eV": -0.28, "cross-section_in_Mb_at_every_0.5_eV_from_528_eV": {"r²SCAN, whole hole": "0.00 0.00 0.00 0.00 0.01 0.03 0.07 0.13 0.25 0.43 0.65 0.79 0.84 0.87 0.84 0.71 0.70 0.82 0.85 0.84 0.81 0.79 0.75 0.69 0.65 0.60 0.53 0.48 0.42 0.37 0.35 0.32 0.29 0.27 0.27 0.29 0.30 0.31 0.34 0.33 0.28"}, "peaks_in_eV_(and_Mb)": {"r²SCAN, whole hole": "534.6 (0.87), 536.9 (0.85), 547.2 (0.34)", "r²SCAN, half a hole": "534.7 (0.82), 538.0 (0.99), 546.7 (0.39)", "LAK, whole hole": "534.6 (0.84), 536.9 (0.83), 547.1 (0.34)"}, "edge_eV": {"r²SCAN, whole hole": 532.0, "r²SCAN, half a hole": 531.88, "LAK, whole hole": 532.02}, "mean_energy_eV": {"r²SCAN, whole hole": 538.47, "r²SCAN, half a hole": 538.76, "LAK, whole hole": 538.47}}, {"O": "atom 87", "neighbours_(and_how_many_O_each_metal_has)": "Ga at 1.85 Å (5 O), In at 2.05 Å (5 O), In at 2.05 Å (4 O)", "initial-state_shift_in_r²SCAN_eV": 0.17, "cross-section_in_Mb_at_every_0.5_eV_from_528_eV": {"r²SCAN, whole hole": "0.00 0.00 0.00 0.00 0.00 0.01 0.03 0.08 0.16 0.30 0.51 0.74 0.92 1.07 1.09 0.90 0.77 0.82 0.99 1.07 0.97 0.80 0.62 0.48 0.42 0.38 0.31 0.25 0.25 0.27 0.28 0.28 0.29 0.31 0.33 0.36 0.37 0.36 0.37 0.36 0.36"}, "peaks_in_eV_(and_Mb)": {"r²SCAN, whole hole": "534.8 (1.11), 537.4 (1.07)", "r²SCAN, half a hole": "534.9 (1.01), 537.7 (1.36)", "LAK, whole hole": "534.8 (1.14), 537.4 (1.01)"}, "edge_eV": {"r²SCAN, whole hole": 532.35, "r²SCAN, half a hole": 532.32, "LAK, whole hole": 532.3}, "mean_energy_eV": {"r²SCAN, whole hole": 538.42, "r²SCAN, half a hole": 538.72, "LAK, whole hole": 538.36}}, {"O": "atom 145", "neighbours_(and_how_many_O_each_metal_has)": "Ga at 1.88 Å (5 O), Ga at 1.94 Å (5 O), Zn at 2.13 Å (6 O), In at 2.49 Å (6 O)", "initial-state_shift_in_r²SCAN_eV": -0.12, "cross-section_in_Mb_at_every_0.5_eV_from_528_eV": {"r²SCAN, whole hole": "0.00 0.00 0.00 0.00 0.00 0.01 0.03 0.08 0.14 0.27 0.47 0.73 1.07 1.38 1.42 1.11 0.83 0.75 0.74 0.64 0.54 0.57 0.62 0.55 0.49 0.51 0.50 0.47 0.46 0.44 0.38 0.34 0.37 0.41 0.40 0.38 0.35 0.36 0.37 0.40 0.39"}, "peaks_in_eV_(and_Mb)": {"r²SCAN, whole hole": "534.8 (1.46), 538.9 (0.62), 544.6 (0.41)", "r²SCAN, half a hole": "535.0 (1.51), 538.7 (0.79), 544.6 (0.47)", "LAK, whole hole": "534.7 (1.47), 539.0 (0.57), 544.6 (0.41)"}, "edge_eV": {"r²SCAN, whole hole": 532.45, "r²SCAN, half a hole": 532.46, "LAK, whole hole": 532.42}, "mean_energy_eV": {"r²SCAN, whole hole": 538.61, "r²SCAN, half a hole": 538.92, "LAK, whole hole": 538.58}}, {"O": "atom 125", "neighbours_(and_how_many_O_each_metal_has)": "In at 2.04 Å (5 O), In at 2.08 Å (5 O), In at 2.11 Å (5 O)", "initial-state_shift_in_r²SCAN_eV": -0.13, "cross-section_in_Mb_at_every_0.5_eV_from_528_eV": {"r²SCAN, whole hole": "0.00 0.00 0.00 0.00 0.01 0.03 0.09 0.23 0.49 0.74 0.83 0.84 0.73 0.69 0.74 0.79 0.81 0.85 0.86 0.77 0.60 0.49 0.44 0.43 0.44 0.44 0.45 0.44 0.38 0.34 0.34 0.35 0.40 0.43 0.40 0.35 0.33 0.34 0.37 0.41 0.42"}, "peaks_in_eV_(and_Mb)": {"r²SCAN, whole hole": "533.3 (0.85), 536.8 (0.86), 541.2 (0.45), 544.5 (0.43)", "r²SCAN, half a hole": "533.2 (0.83), 536.9 (1.10), 540.8 (0.59), 544.1 (0.50)", "LAK, whole hole": "533.4 (0.84), 536.8 (0.82), 541.3 (0.43), 544.5 (0.43)"}, "edge_eV": {"r²SCAN, whole hole": 531.55, "r²SCAN, half a hole": 531.4, "LAK, whole hole": 531.52}, "mean_energy_eV": {"r²SCAN, whole hole": 538.42, "r²SCAN, half a hole": 538.55, "LAK, whole hole": 538.4}}, {"O": "atom 95", "neighbours_(and_how_many_O_each_metal_has)": "In at 2.08 Å (5 O), In at 2.16 Å (6 O), In at 2.17 Å (6 O), In at 2.50 Å (6 O)", "initial-state_shift_in_r²SCAN_eV": -0.09, "cross-section_in_Mb_at_every_0.5_eV_from_528_eV": {"r²SCAN, whole hole": "0.00 0.00 0.00 0.00 0.02 0.07 0.17 0.32 0.52 0.69 0.87 0.99 0.91 0.78 0.65 0.56 0.55 0.54 0.53 0.63 0.71 0.75 0.75 0.72 0.66 0.60 0.53 0.48 0.43 0.41 0.37 0.30 0.26 0.25 0.27 0.29 0.31 0.33 0.33 0.33 0.34"}, "peaks_in_eV_(and_Mb)": {"r²SCAN, whole hole": "533.5 (0.99), 538.8 (0.76)", "r²SCAN, half a hole": "533.4 (1.06), 539.0 (0.86)", "LAK, whole hole": "533.5 (0.94), 538.8 (0.71)"}, "edge_eV": {"r²SCAN, whole hole": 531.29, "r²SCAN, half a hole": 531.18, "LAK, whole hole": 531.22}, "mean_energy_eV": {"r²SCAN, whole hole": 538.21, "r²SCAN, half a hole": 538.33, "LAK, whole hole": 538.24}}, {"O": "atom 111", "neighbours_(and_how_many_O_each_metal_has)": "In at 2.10 Å (5 O), In at 2.19 Å (6 O), In at 2.27 Å (6 O), In at 2.33 Å (6 O)", "initial-state_shift_in_r²SCAN_eV": 0.18, "cross-section_in_Mb_at_every_0.5_eV_from_528_eV": {"r²SCAN, whole hole": "0.00 0.00 0.00 0.00 0.01 0.05 0.13 0.28 0.54 0.85 1.09 1.11 0.89 0.64 0.51 0.51 0.54 0.55 0.55 0.56 0.64 0.71 0.70 0.66 0.66 0.67 0.61 0.50 0.43 0.37 0.33 0.30 0.30 0.30 0.30 0.29 0.28 0.28 0.29 0.32 0.35"}, "peaks_in_eV_(and_Mb)": {"r²SCAN, whole hole": "533.3 (1.14), 538.6 (0.72)", "r²SCAN, half a hole": "533.3 (1.23), 540.1 (0.88)", "LAK, whole hole": "533.3 (1.10), 538.7 (0.68)"}, "edge_eV": {"r²SCAN, whole hole": 531.42, "r²SCAN, half a hole": 531.26, "LAK, whole hole": 531.34}, "mean_energy_eV": {"r²SCAN, whole hole": 538.15, "r²SCAN, half a hole": 538.24, "LAK, whole hole": 538.14}}, {"O": "atom 131", "neighbours_(and_how_many_O_each_metal_has)": "Ga at 1.85 Å (5 O), In at 2.03 Å (4 O), In at 2.14 Å (6 O)", "initial-state_shift_in_r²SCAN_eV": -0.02, "cross-section_in_Mb_at_every_0.5_eV_from_528_eV": {"r²SCAN, whole hole": "0.00 0.00 0.00 0.00 0.00 0.01 0.04 0.13 0.30 0.47 0.66 0.89 1.02 1.03 0.82 0.68 0.71 0.75 0.73 0.71 0.71 0.64 0.53 0.55 0.62 0.58 0.50 0.43 0.37 0.35 0.35 0.35 0.35 0.35 0.36 0.35 0.32 0.29 0.29 0.33 0.37"}, "peaks_in_eV_(and_Mb)": {"r²SCAN, whole hole": "534.3 (1.05), 536.5 (0.75), 540.1 (0.62)", "r²SCAN, half a hole": "534.6 (1.05), 537.8 (0.89), 539.8 (0.80)", "LAK, whole hole": "534.3 (1.06), 536.5 (0.74), 540.1 (0.60)"}, "edge_eV": {"r²SCAN, whole hole": 531.87, "r²SCAN, half a hole": 531.87, "LAK, whole hole": 531.81}, "mean_energy_eV": {"r²SCAN, whole hole": 538.45, "r²SCAN, half a hole": 538.7, "LAK, whole hole": 538.42}}], "mean_spectrum_of_those_atoms": {"cross-section_in_Mb_at_every_0.5_eV_from_528_eV": {"r²SCAN, whole hole": "0.00 0.00 0.00 0.00 0.01 0.03 0.07 0.16 0.31 0.49 0.67 0.82 0.88 0.91 0.88 0.79 0.77 0.81 0.81 0.77 0.72 0.68 0.63 0.58 0.56 0.53 0.49 0.44 0.39 0.36 0.33 0.32 0.31 0.32 0.33 0.33 0.32 0.32 0.34 0.36 0.37", "r²SCAN, half a hole": "0.00 0.00 0.00 0.01 0.02 0.05 0.11 0.20 0.32 0.48 0.65 0.75 0.80 0.87 0.91 0.88 0.88 0.93 0.97 0.96 0.92 0.87 0.81 0.77 0.76 0.71 0.64 0.57 0.51 0.46 0.41 0.39 0.39 0.39 0.38 0.36 0.36 0.37 0.40 0.40 0.40", "LAK, whole hole": "0.00 0.00 0.00 0.00 0.01 0.03 0.08 0.17 0.32 0.48 0.66 0.81 0.88 0.92 0.88 0.79 0.76 0.79 0.78 0.73 0.67 0.63 0.59 0.55 0.53 0.51 0.48 0.43 0.38 0.35 0.33 0.32 0.31 0.32 0.33 0.32 0.32 0.32 0.34 0.36 0.37"}, "peaks_in_eV_(and_Mb)": {"r²SCAN, whole hole": "534.6 (0.91), 536.7 (0.82)", "r²SCAN, half a hole": "535.0 (0.91), 537.1 (0.97)", "LAK, whole hole": "534.6 (0.92), 536.6 (0.79)"}, "edge_eV": {"r²SCAN, whole hole": 531.82, "r²SCAN, half a hole": 531.73, "LAK, whole hole": 531.78}, "mean_energy_eV": {"r²SCAN, whole hole": 538.43, "r²SCAN, half a hole": 538.68, "LAK, whole hole": 538.41}}, "run_times": ["r²SCAN ground state, with core levels and field gradients, in VASP (174 atoms): 924 s on 16 vCPUs (AMD EPYC).", "r²SCAN single point with a core hole, and its absorption at that density, in VASP, 8 runs (174 atoms): 1,696 to 3,483 s each on 16 vCPUs (AMD EPYC, Intel Xeon).", "r²SCAN single point with half a core hole, and its absorption at that density, in VASP, 8 runs (174 atoms): 1,904 to 3,370 s each on 16 vCPUs (AMD EPYC, Intel Xeon).", "LAK single point with a core hole, and its absorption at that density, in VASP, 8 runs (174 atoms): 2,184 to 4,060 s each on 16 vCPUs (AMD EPYC, Intel Xeon).", "LAK ground state, with core levels and field gradients, in VASP (174 atoms): 1,114 s on 16 vCPUs (Intel Xeon)."]}